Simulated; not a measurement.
{"formula": "Sr5(BO3)3Br", "space_group": "C222_1", "property": "elastic stiffness", "method": {"name": "r²SCAN, from the stresses under strains of about 1% with the atoms relaxed, at 0 K", "program": "dft", "known_error": "In our tests of r²SCAN on semiconductors and insulators without moments, the bulk modulus was typically 6% from the measured one (167 crystals), and the shear modulus 4%, mostly too high (57)."}, "notes": ["The constants are the independent ones, in Voigt's notation, with x along a and y in the plane of a and b.", "The first three moduli are a polycrystal's, as Hill's means of Reuss's and Voigt's bounds, and they give the sound speeds and the Debye temperature. The hydrostatic bulk modulus is a single crystal's, in the limit of zero pressure. The minimum conductivity is Cahill's estimate of what vibrations alone would carry in the same solid fully disordered, at high temperature, and isn't the crystal's.", "An elastically stable crystal can still have unstable vibrations.", "The remaining notes are on the crystal's structure and ground state.", "The gap in r²SCAN is typically 20 to 30% too narrow, by our tests."], "values": {"bulk_modulus_GPa": 76.6, "shear_modulus_GPa": 26.0, "young_modulus_GPa": 70.2, "poisson_ratio": 0.35, "elastically_stable": true, "elastic_constants_GPa": {"C11": 161, "C12": 45.4, "C13": 59.0, "C22": 104, "C23": 54.2, "C33": 119, "C44": 27.9, "C55": 11.4, "C66": 29.5}, "density_g_per_cm3": 4.28, "hydrostatic_bulk_modulus_GPa": 75.4, "bulk_modulus_bounds_GPa": [75.4, 77.9], "shear_modulus_bounds_GPa": [23.3, 28.8], "universal_anisotropy_index": 1.2, "bulk_over_shear_modulus": 2.94, "young_moduli_along_x_y_z_GPa": [128, 76.5, 81.6], "linear_compressibilities_along_x_y_z_per_TPa": [2.95, 6.19, 4.13], "longitudinal_sound_speed_km_per_s": 5.1, "transverse_sound_speed_km_per_s": 2.47, "mean_sound_speed_km_per_s": 2.77, "debye_temperature_K": 335, "minimum_lattice_thermal_conductivity_W_per_m_K": 0.92}, "structure": {"cell": {"a": 10.052, "b": 14.142, "c": 7.584}, "sites": [["Sr", "4a", 0.2423, 0, 0], ["Sr", "4b", 0, 0.3631, 0.25], ["Sr", "4b", 0, 0.6355, 0.25], ["Sr", "8c", 0.1375, 0.1305, 0.4282], ["B", "4a", 0.627, 0, 0], ["B", "8c", 0.1947, 0.2113, 0.0278], ["O", "4a", 0.4887, 0, 0], ["O", "8c", 0.1174, 0.1469, 0.1166], ["O", "8c", 0.1429, 0.2988, 0.986], ["O", "8c", 0.1738, 0.3112, 0.4856], ["O", "8c", 0.1918, 0.498, 0.8399], ["Br", "4b", 0, 0.9378, 0.25]], "relaxed_in": "r²SCAN", "starting_structure": "a calculated one from the Materials Project"}, "ground_state": {"method": "r²SCAN", "program": "dft", "energy_above_hull_meV_per_atom": 10, "magnetic_order": "none"}, "run_times": {"this_property": ["r²SCAN relaxation in a fixed cell for the elastic constants, 3 runs (36 atoms, 36 k-points, 5 steps): 2.3 to 4.1 min each on 4 vCPUs (Intel Xeon), summing to 8.8 min.", "r²SCAN relaxation in a fixed cell for the elastic constants, 4 runs (36 atoms, 36 k-points): from 10 s (1 step) to 44 s (5 steps) on 16 vCPUs (AMD EPYC), summing to 2.0 min.", "Together these used 67 vCPU-minutes."]}}